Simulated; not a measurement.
{"formula": "LaScSn6", "space_group": "P4/mmm", "property": "Bader charges", "method": {"name": "r²SCAN, with Bader's analysis of the density", "program": "our DFT code", "known_error": "In our tests on over 100 crystals, our DFT code's and VASP's mean charges of an element differed by 0.01 e in the median, and by about 0.3 e at most, in perchlorates, where our DFT code's match a calculation with all the electrons."}, "notes": ["Sites are numbered by element in the order of the structure's list, and are given only where an element's atoms differ by 0.05 e or more.", "A Bader charge is not an oxidation state: in a salt it's usually smaller, and in an alloy it also counts how the atoms share the space.", "Our own script averages the atoms' charges, and gives any maximum of the density on a bond between two like atoms of a non-metal or metalloid to those atoms.", "Electrons between the atoms, as in an electride, count as an atom's unless the density has a maximum there.", "The values leave out spin–orbit coupling.", "The remaining notes are on the crystal's structure and ground state.", "r²SCAN puts grey tin, the reference for Sn, about 0.1 eV per atom too far below white tin, the metal (against the real difference in Mehl et al., arXiv:2010.07168). So a metal's formation energy can be about 0.1 eV too high for each Sn atom, as our fit to measured intermetallics also finds, with a wide scatter. That changes its energy above the hull only where elemental Sn is a competing phase."], "values": {"mean_charges_e": {"La": 1.35, "Sc": 1.45, "Sn": -0.47}, "charges_of_unlike_sites_e": {"Sn1": -0.49, "Sn2": -0.37, "Sn3": -0.48}, "mean_basin_volumes_Å3": {"La": 22.9, "Sc": 13.5, "Sn": 28.6}}, "structure": {"cell": {"a": 4.755, "c": 9.193}, "sites": [["La", "1a", 0, 0, 0], ["Sc", "1b", 0, 0, 0.5], ["Sn", "1c", 0.5, 0.5, 0], ["Sn", "1d", 0.5, 0.5, 0.5], ["Sn", "4i", 0, 0.5, 0.265]], "relaxed_in": "r²SCAN", "starting_structure": "a calculated one from the Alexandria database"}, "ground_state": {"method": "r²SCAN", "program": "our DFT code", "energy_above_hull_meV_per_atom": 69, "magnetic_order": "none"}, "run_times": {"this_property": ["Our DFT code, r²SCAN single point with Bader charges (8 atoms, 432 k-points): 24 s on 4 vCPUs (AMD EPYC)."]}}